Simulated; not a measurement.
{"formula": "KLuW2O8", "space_group": "C2/c", "property": "the optical frequencies, with the atoms that move in each", "method": {"name": "lattice dynamics at Γ, starting from the crystal as relaxed in HSE06", "program": "our DFT code", "run_in": "HSE06", "as_run": ["Our DFT code calculated the vibrations at Γ by perturbation theory in HSE06, for the relaxed crystal. The force constants come from a coarser k-mesh than usual, and are corrected by the change that r²SCAN shows between the two."], "in_general": "The harmonic frequencies at the zone centre of the primitive cell are calculated in the ground state's own method and magnetic order, for a metal or an insulator. They leave out the longitudinal shift, anharmonicity and the rest of the zone, so they can't show that a crystal is stable. Against 15 or more crystals' measurements, r²SCAN's and HSE06's highest frequency was typically 2 or 3% off, more if soft. Our DFT code gives the force constants, or VASP the forces on displaced atoms, from which our own scripts take them. The scripts impose the crystal's symmetry and the acoustic sum rule, and find the modes."}, "notes": ["Our DFT code calculated the vibrations at Γ by perturbation theory in HSE06, for the relaxed crystal. The force constants come from a coarser k-mesh than usual, and are corrected by the change that r²SCAN shows between the two."], "values": {"lowest_optical_vibration_at_Γ_in_cm⁻¹": 59, "highest_vibration_at_Γ_without_the_longitudinal_shift_in_cm⁻¹": 967}, "structure": {"cell": {"a": 10.715, "b": 10.288, "c": 7.499, "beta": 131.08}, "sites": [["K", "4e", 0, 0.2028, 0.25], ["Lu", "4e", 0, 0.7741, 0.25], ["W", "8f", 0.1969, 0.4989, 0.234], ["O", "8f", 0.0198, 0.391, 0.9646], ["O", "8f", 0.1312, 0.088, 0.6928], ["O", "8f", 0.1911, 0.4259, 0.4433], ["O", "8f", 0.2162, 0.154, 0.1204]], "relaxed_in": "HSE06", "starting_structure": "a measured one from the Crystallography Open Database"}, "notes_on_the_results": {"notes": ["Optical vibrations at Γ in cm⁻¹, each with the element that has the largest share of its kinetic energy: 59 (58% Lu), 88 (79% W), 94 (51% Lu), 101 (38% W), 102 (44% Lu), 106 (44% Lu), 109 (49% W), 111 (77% K), 111 (62% Lu), 117 (52% W), 125 (84% K), 128 (48% K), 136 (63% K), 138 (61% W), 150 (66% K), 151 (44% K), 159 (68% O), 164 (82% O), 167 (69% W), 178 (69% O), 184 (42% W), 196 (45% O), 213 (95% O), 218 (50% W), 219 (56% O), 235 (89% O), 236 (95% O), 258 (56% O), 269 (85% O), 282 (80% O), 288 (91% O), 293 (99% O), 297 (98% O), 302 (96% O), 310 (98% O), 321 (90% O), 330 (95% O), 345 (94% O), 347 (94% O), 353 (89% O), 369 (85% O), 374 (93% O), 383 (94% O), 400 (94% O), 411 (87% O), 425 (96% O), 432 (96% O), 440 (97% O), 446 (98% O), 458 (99% O), 469 (87% O), 531 (100% O), 534 (100% O), 596 (91% O), 614 (92% O), 666 (98% O), 672 (98% O), 736 (95% O), 758 (94% O), 765 (94% O), 785 (93% O), 787 (91% O), 789 (92% O), 818 (91% O), 849 (93% O), 903 (99% O), 935 (97% O), 951 (98% O), 967 (97% O). In a polar crystal these are the transverse frequencies.", "Each element's frequency in cm⁻¹, if one of its atoms moved in every primitive cell, all in step, with the other atoms held, as a root mean square over sites and directions: K 129, Lu 135, W 274 and O 528. The root mean square of all the frequencies at Γ, with the three acoustic ones as zero, is 449 cm⁻¹."]}, "run_times": {"this_calculation": ["Our DFT code, HSE06 DFPT Γ-point phonons with their ground state (24 atoms, 16 k-points): 21 min on 16 vCPUs (AMD EPYC).", "Our DFT code, r²SCAN DFPT Γ-point phonons with their ground state, 2 runs (24 atoms): 39 s (3×3×3 k-mesh) and 42 s (16 k-points) on 16 vCPUs (Intel Xeon).", "Together these used 5.9 vCPU-hours."]}}